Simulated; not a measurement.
{"formula": "Ag3TiF8", "space_group": "C222", "property": "magnetocrystalline anisotropy and orbital moments", "method": {"name": "r²SCAN with spin–orbit coupling, by second variation with a local stand-in for r²SCAN's exchange–correlation kernel in the spins' response", "program": "dft", "known_error": "On 20 ferromagnetic metals in our tests, given their measured structures and orders, it had the measured easy direction for 15 and the anisotropy constant within a factor of two for 10, but another order can reverse its sign."}, "notes": ["These values belong to the calculated collinear order, which may well not be the real one, and another order would have others.", "The finest k-mesh has 2,400 points, with 119 empty bands and a smearing of 0.1 eV.", "An element's sites are numbered as they come in the structure.", "The remaining notes are on the crystal's structure and ground state.", "Without a U, r²SCAN can turn an insulating oxide or halide with moments into a metal.", "r²SCAN can give a metal moments that are too large, or that the real one lacks, and can choose the wrong order."], "caution": "Some of these results are doubtful; see the notes after them.", "structure": {"cell": {"a": 5.474, "b": 11.007, "c": 6.851}, "sites": [["Ag", "2a", 0, 0, 0], ["Ag", "4k", 0.25, 0.25, 0.7582], ["Ti", "2d", 0, 0, 0.5], ["F", "4g", 0, 0.1952, 0], ["F", "4h", 0, 0.1745, 0.5], ["F", "8l", 0.235, 0.0158, 0.6943]], "relaxed_in": "r²SCAN", "starting_structure": "a calculated one from the Alexandria database"}, "values": {"anisotropy_constant_MJ_per_m3": null}, "ground_state": {"method": "r²SCAN", "program": "dft", "energy_above_hull_meV_per_atom": 73, "magnetic_order": "ferromagnetic", "kind_of_order_is_decided_in_this_method": false}, "notes_on_the_results": {"notes": ["None of the figures below is given as a value, since it is an oxide or a halide that comes out as a metal, which is often false and then spoils the anisotropy.", "Spin–orbit coupling is added to the collinear state by second variation. In r²SCAN the spin moments within atomic spheres are Ag1 0.25, Ag2 0.20, F1 0.12 μB. The net spin moment gives μ₀M = 0.06 T.", "The easiest direction comes out as c. Spins along a cost 0.093 meV per magnetic atom more, and along b, the hardest, 0.452. The barrier between the first two is K = 0.218 MJ/m³, to within about 0.152 from the k-points and their smearing.", "Orbital moments within atomic spheres, in second variation, with the spins along c and then along a, and positive where parallel to the atom's spin: Ag1 0.084 and 0.118; Ag2 0.036 and 0.054; F1 −0.011 and −0.014 μB.", "The remaining notes are on the crystal's structure and ground state.", "The magnetic order is undecided, since the lowest states are too close to rank with confidence.", "The ground state's Fermi level lies about 0.4 eV below a gap of about 1.9 eV, with 1 hole between them for every 12 atoms."]}, "run_times": {"this_property": ["r²SCAN single point with force-theorem magnetic anisotropy, 2 runs (12 atoms, 300 k-points, spin-polarised): 94 s and 4.8 min (2,400-point k-mesh for the non-self-consistent bands) on 16 vCPUs (AMD EPYC).", "pymatgen, Ewald sums of magnetic dipoles: 1 s on 4 vCPUs (Intel Xeon).", "Together these used 1.7 vCPU-hours."]}}